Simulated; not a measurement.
{"formula": "CoPt3", "space_group": "R-3m", "property": "plasma frequency and Fermi velocity", "method": {"name": "r²SCAN", "program": "The DFT code and BoltzTraP2 26.3.1", "known_error": "In our tests on 28 metals, its plasma frequencies missed the measured ones by 13% in the median and were mostly too high, most of all in the magnets Fe and FeSn, at 1.7 and 2.6 times the measured."}, "notes": ["BoltzTraP2 interpolated the bands from 338 irreducible k-points. The sums over the Fermi surface are at 300 K, without spin–orbit coupling. The plasma frequency is Drude's, unscreened. All electrons are taken to have one mean free path λ, which isn't calculated. Correlations that make electrons heavier are left out.", "These are the figures of the magnetic order that is given, and can change much with that order.", "The remaining notes are on the crystal's structure and ground state.", "r²SCAN puts the magnetic metals Cr, Fe and Co too low in energy beside many of their compounds, so one that has been made can seem unstable, most of all where that element is among its competing phases.", "r²SCAN can give a metal moments that are too large, or that the real one lacks, and can choose the wrong order."], "values": {"plasma_frequency_eV": 7.1, "rms_fermi_velocity_1e5_m_per_s": 5.58, "resistivity_times_mean_free_path_1e-16_ohm_m2": 6.32, "lowest_plasma_frequency_eV": 4.55, "highest_plasma_frequency_eV": 8.08, "resistivity_times_mean_free_path_along_best_axis_1e-16_ohm_m2": 4.85, "resistivity_times_mean_free_path_along_worst_axis_1e-16_ohm_m2": 15.9, "spin_polarisation_of_current_percent": 5}, "structure": {"cell": {"a": 2.726, "c": 26.912}, "sites": [["Co", "3a", 0, 0, 0], ["Pt", "3b", 0, 0, 0.5], ["Pt", "6c", 0, 0, 0.2563]], "relaxed_in": "r²SCAN", "starting_structure": "a calculated one from the Alexandria database"}, "ground_state": {"method": "r²SCAN", "program": "dft", "energy_above_hull_meV_per_atom": 54, "magnetic_order": "ferromagnetic"}, "notes_on_the_results": {"notes": ["The plasma frequency is 8.08 eV in the ab plane and 4.55 along c, with a root mean square of 7.10.", "The resistivity times λ is 4.85 × 10⁻¹⁶ Ω m² in the ab plane and 15.9 along c, with a harmonic mean of 6.32.", "The mean plasma frequency is 5.15 eV for the majority spin and 4.89 eV for the minority spin, which add in squares. In these sums the two spins have 0.30 and 0.60 states per eV and atom, with root-mean-square velocities of 7.00 and 4.71 × 10⁵ m/s. With one relaxation time, the current's spin polarisation is 5%, in favour of the majority spin.", "The remaining notes are on the crystal's structure and ground state.", "The crystal lies 54 meV per atom above another structure of this formula, a measured one (COD 1524398) in space group Pm-3m."]}, "run_times": {"this_property": ["r²SCAN single point with band energies, 3 runs (4 atoms, 3,456 k-points, spin-polarised): from 12 s (bands at 160 k-points) to 20 s (bands at 338 k-points) on 16 vCPUs (AMD EPYC), summing to 49 s.", "BoltzTraP2, band interpolation and Boltzmann transport, 2 runs (4 atoms, 17 bands): 27 s (160 irreducible k-points) and 33 s (338 irreducible k-points) on 4 vCPUs (AMD EPYC).", "Together these used 17 vCPU-minutes."]}}